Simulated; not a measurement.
{"formula": "V5Fe6Sn", "space_group": "Immm", "property": "magnetic ground state among collinear orders", "method": {"name": "r²SCAN", "program": "dft", "known_error": "On metals of V to Ni other than oxides and halides in our tests, it told rightly whether a magnet has a net moment or is an antiferromagnet in 82 of 96, made strong magnets' net moments 14% too large on average, and gave moments to 13 of 22 that have no magnetic order. Its competing phases and elements may have used any of our builds. Put on one zero, their energies agreed within 0.13 meV per atom in nine of ten, but about one magnetic run in fifty ended in another state."}, "notes": ["The moments are spins alone, and a site's is that within a sphere whose radius is about 0.4 of its atom's shortest bond.", "A label such as V1 counts that element's sites, in the structure's order.", "The values with spin–orbit coupling rest on a further run, with no atom moved and the spins started along c. All the others leave it out.", "Moments that are too large can reverse the polarisation's sign, as they do in iron.", "r²SCAN puts the magnetic metals Cr, Fe and Co too low in energy beside many of their compounds, so one that has been made can seem unstable, most of all where that element is among its competing phases.", "In our tests r²SCAN made most magnetic metals' net moments too large, a few by over half. A weak moment can be several times too large, and even a large one may not be real."], "caution": "Some of these results are doubtful; see the notes after them.", "values": {"magnetic_order": "ferrimagnetic", "kind_of_order_is_decided_in_this_method": true, "net_moment_μB_per_formula_unit": 5.91, "magnetisation_T": 0.44, "site_moments_μB": {"V1": -1.23, "V2": -1.29, "V3": -1.42, "Fe1": 2.37, "Fe2": 2.41}, "spin_polarisation_at_fermi_level_percent": -14, "with_spin_orbit": {"sizes_of_spin_moments_μB": {"V": {"from": 1.22, "to": 1.41}, "Fe": 2.41}, "net_spin_moment_μB_per_formula_unit": 6.01}, "without_it_on_the_same_k_points": {"sizes_of_spin_moments_μB": {"V": {"from": 1.22, "to": 1.42}, "Fe": 2.41}, "net_spin_moment_μB_per_formula_unit": 6.02}, "list_of_orders": [{"order": "the ground state's order (spins opposed in all of the Fe2–V2 pairs at 2.45 Å, all of the Fe1–V1 pairs at 2.50 Å, all of the Fe1–V3 pairs at 2.50 Å, none of the Fe1–Fe1 pairs at 2.69 Å and none of the Fe1–Fe2 pairs at 3.04 Å)", "energy_meV_per_magnetic_atom": 0}, {"order": "spins opposed in 3/4 of the Fe2–V2 pairs at 2.45 Å, all of the Fe1–V1 pairs at 2.50 Å, all of the Fe1–V3 pairs at 2.50 Å, none of the Fe1–Fe1 pairs at 2.69 Å and 1/4 of the Fe1–Fe2 pairs at 3.04 Å", "energy_meV_per_magnetic_atom": 39}, {"order": "spins opposed in all of the Fe2–V2 pairs at 2.45 Å, half of the Fe1–V1 pairs at 2.50 Å, half of the Fe1–V3 pairs at 2.50 Å, all of the Fe1–Fe1 pairs at 2.69 Å and half of the Fe1–Fe2 pairs at 3.04 Å", "energy_meV_per_magnetic_atom": 48}]}, "structure": {"cell": {"a": 4.206, "b": 5.986, "c": 12.569}, "sites": [["V", "2a", 0, 0, 0], ["V", "4i", 0, 0, 0.334], ["V", "4j", 0.5, 0, 0.1679], ["Fe", "4h", 0, 0.2752, 0.5], ["Fe", "8l", 0, 0.2371, 0.1748], ["Sn", "2d", 0.5, 0, 0.5]], "relaxed_in": "r²SCAN", "starting_structure": "a calculated one from the Alexandria database"}, "ground_state": {"method": "r²SCAN", "program": "dft", "energy_above_hull_meV_per_atom": 118}, "notes_on_the_results": {"notes": ["By their coarse meshes of k-points, the list's energies can be several meV off.", "The polarisation is averaged over about 0.1 eV, and is negative since it favours the minority spin.", "Spins are opposed in all of the Fe2–V2 pairs at 2.45 Å and in all of the Fe1–V1 pairs at 2.50 Å.", "This is the lowest state found from 83 collinear starts. The list's distances and energies, per V or Fe atom, are from rougher runs with fewer k-points, on the structure relaxed from parallel spins. Some spins of a parallel start turned over by themselves, so there is no relaxed parallel state to compare with. The list leaves out further states, from +50 up."]}}